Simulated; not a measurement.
{"formula": "VO(PO4)", "space_group": "P4/n", "property": "electric field gradients and quadrupole couplings", "method": {"name": "r²SCAN+rVV10", "program": "dft", "known_error": "In our tests on 74 crystals, 83 quadrupole couplings of various elements lay typically 10% from the measured ones, and within 25% four times in five, though small ones can be far off."}, "notes": ["The gradients are for atoms at rest. Vzz is the tensor's principal value of largest size. A coupling is the size of eQVzz/h, for the isotope's tabulated quadrupole moment Q (Stone, IAEA, INDC(NDS)-0833, 2021). A site's number counts its element's sites in the structure's order.", "The remaining notes are on the crystal's structure and ground state.", "In our tests on thirteen oxides of pentavalent V, the gap in r²SCAN was from 13% narrower than the measured one to 30% wider, and more often wider."], "values": {"sites": {"V": {"Vzz_1e21_V_per_m2": 1.04, "asymmetry": 0.0, "Vzz_axis": "along c (towards a neighbouring O)", "isotope": "51V", "quadrupole_coupling_size_MHz": 1.31, "highest_NQR_line_MHz": 0.28}, "P": {"Vzz_1e21_V_per_m2": 0.97, "asymmetry": 0.0}, "O1": {"Vzz_1e21_V_per_m2": 0.56, "asymmetry": 0.0, "isotope": "17O", "quadrupole_coupling_size_MHz": 0.344, "highest_NQR_line_MHz": 0.103}, "O2": {"Vzz_1e21_V_per_m2": 10.3, "asymmetry": 0.12, "isotope": "17O", "quadrupole_coupling_size_MHz": 6.38, "highest_NQR_line_MHz": 1.91}}}, "structure": {"origin_choice": 2, "cell": {"a": 6.006, "c": 4.243}, "sites": [["V", "2c", 0.25, 0.25, 0.2958], ["P", "2a", 0.25, 0.75, 0], ["O", "2c", 0.25, 0.25, 0.6671], ["O", "8g", 0.05, 0.6961, 0.7903]], "relaxed_in": "r²SCAN+rVV10", "starting_structure": "a calculated one from the Materials Project"}, "ground_state": {"method": "r²SCAN+rVV10", "program": "dft", "energy_above_hull_meV_per_atom": 0, "magnetic_order": "none"}, "notes_on_the_results": {"notes": ["By Löwdin's projections, V's d orbitals hold 3.15 electrons, and dxy + dx²−y² − (dxz + dyz)/2 − dz² is −0.38, with z along the axis of Vzz. These counts move charge from anions to cations, so they compare only between sites with like neighbours, and to about 0.03 electron. A positive imbalance makes Vzz more positive, but uneven p orbitals, which aren't counted, often outweigh it.", "The remaining notes are on the crystal's structure and ground state.", "The crystal's relaxation began in space group P-1 with 14 atoms in the primitive cell, and ended within 0.03 Å of the higher symmetry of space group P4/n."]}, "run_times": {"this_property": ["r²SCAN+rVV10 single point with electric field gradients (14 atoms, 216 k-points): 21 s on 4 vCPUs (Intel Xeon).", "r²SCAN+rVV10 single point (14 atoms, 216 k-points): 23 s on 4 vCPUs (Intel Xeon).", "Together these used 2.9 vCPU-minutes."]}}